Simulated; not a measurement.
{"formula": "Cs3YSc2Te6", "space_group": "C2/m", "property": "refractive index and optical absorption", "method": {"name": "r²SCAN with spin–orbit coupling, by independent particles, with the shift that would give HSE06's gap without the coupling, and without excitons, local fields or phonons", "program": "dft", "known_error": "In our tests it missed 15 measured gaps of compounds of Tl, Pb or Bi by 0.4 eV on average, mostly too low, and eight refractive indices were 4% too high."}, "notes": ["Each transition is smeared by 0.1 eV, which limits how well an onset is placed.", "The onsets share the error of HSE06's gap. In our tests on 150 semiconductors to which it gave 1 to 4 eV, HSE06 missed the measured gap by 0.3 eV on average, and was up to about 1 eV too narrow in ionic ones.", "The remaining notes are on the crystal's structure and ground state.", "The gap in r²SCAN+rVV10 is typically 20 to 30% too narrow, by our tests.", "With spin–orbit coupling a gap in r²SCAN+rVV10 is usually too narrow, so it needn't be nearer the real one than the gap without."], "caution": "Some of these results are doubtful; see the notes after them.", "structure": {"cell": {"a": 7.588, "b": 13.14, "c": 9.167, "beta": 106.03}, "sites": [["Cs", "2a", 0, 0, 0], ["Cs", "4g", 0, 0.3377, 0], ["Y", "2d", 0, 0.5, 0.5], ["Sc", "4h", 0, 0.1671, 0.5], ["Te", "4i", 0.2163, 0, 0.6838], ["Te", "8j", 0.2344, 0.3275, 0.6858]], "relaxed_in": "r²SCAN+rVV10", "starting_structure": "a calculated one from the Alexandria database"}, "values": {"refractive_index_at_long_wavelengths": 2.57, "electronic_permittivity": 6.61, "refractive_index_at_589_nm": 3.13, "refractive_index_at_589_nm_by_polarisation": {"perpendicular to the ab plane": 2.78, "along b": 3.28, "along a": 3.29}, "birefringence_at_long_wavelengths": 0.159, "birefringence_at_589_nm": 0.507, "abbe_number": null, "onset_of_direct_absorption_at_1_per_μm_eV": 2.06, "onset_above_band_gap_eV": 0.67, "onset_of_direct_absorption_at_10_per_μm_eV": 2.39, "direct_absorption_at_589_nm_per_μm": 1.6, "efficiency_of_an_ideal_solar_cell_0.5_μm_thick_by_direct_absorption_percent": 13.0}, "ground_state": {"method": "r²SCAN+rVV10", "program": "dft", "energy_above_hull_meV_per_atom": 7, "magnetic_order": "none"}, "notes_on_the_results": {"notes": ["Every transition is moved up by 0.49 eV, which without the coupling would make the least direct gap 2.32 eV, as in HSE06. The coupling narrows r²SCAN's least direct gap by 0.28 eV, to 1.55 eV, which the shift makes 2.03 eV. It narrows r²SCAN's band gap by 0.28 eV, and the same change turns the 1.67 eV in HSE06 into 1.39 eV.", "The absorption at 589 nm is rough: near that height above the edge, a sum on this k-mesh without the coupling is up to 30% off the converged absorption. The absorption that is given below without the coupling is the converged one.", "Some polarisation reaches 1 per μm at 2.04 eV, and at 2.28 eV all of them do, a spread of 0.25 eV. The first polarisation lies along a and the last perpendicular to the ab plane, 90° apart.", "Up to 9 eV, the mean ε₂, smoothed by 0.1 eV, has peaks of 7.0 at 4.3 eV and 6.9 at 6.5 eV.", "Light of 589 nm lies above the direct gap, so the index there is the real part of a complex one, which we haven't tested and which can change fast with the wavelength. The mean index rises by 0.3843 from 656 to 486 nm, for an Abbe number of 5.5, which doesn't count, since the crystal absorbs at or near those wavelengths.", "Sunlight (AM1.5G) offers 33.2 mA/cm² above the band gap of 1.39 eV, of which a film 500 nm thick on a mirror, with no reflection at its front, absorbs 13.2 by direct transitions. With only the radiative loss of a perfect absorber with that gap, a film's efficiency would be 13.0%. With so indirect a gap a real film also absorbs with a phonon's help, as silicon does, and could be far more efficient.", "Without the coupling, by the same functional and shift, absorption would reach 1 per μm at 2.32 eV, which is 0.65 eV above its band gap of 1.67 eV; the spread between polarisations would be 0.22 eV; the index at 589 nm would be 2.99; a film's efficiency would be 10.7%."]}, "run_times": {"this_property": ["r²SCAN single point, 2 runs (12 atoms): 16 s (3×3×3 k-mesh) and 43 s (100 k-points) on 4 vCPUs (Intel Xeon).", "r²SCAN single point with band energies, 2 runs (12 atoms, 3×3×3 k-mesh): 12 s (bands at 44 k-points) and 20 s (bands at 77 k-points) on 16 vCPUs (Intel Xeon).", "r²SCAN single point with band energies (12 atoms, 3×3×3 k-mesh, bands at 30 k-points): 36 s on 4 vCPUs (Intel Xeon).", "HSE06 single point with band energies (12 atoms, 36 k-points, bands at 6 k-points): 45 s on 32 vCPUs (Intel Xeon).", "r²SCAN+SOC single point with band energies (12 atoms, 3×3×3 k-mesh, with a search for the band edges over many further k-points): 10 s on 16 vCPUs (AMD EPYC).", "r²SCAN+SOC single point with independent-particle optics (12 atoms, 63 k-points, 504-point k-mesh for the optics, 336 bands): 17 min on 16 vCPUs (Intel Xeon).", "r²SCAN single point with independent-particle optics (12 atoms, 63 k-points, 504-point k-mesh for the optics, 168 bands): 58 s on 16 vCPUs (AMD EPYC).", "r²SCAN single point with independent-particle optics (12 atoms, 45 k-points, 168 bands, k·p interpolation between the k-points): 2.5 min on 4 vCPUs (Intel Xeon).", "Together these used 5.5 vCPU-hours."]}}